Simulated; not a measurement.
{"formula": "Ba2TaMoO6", "space_group": "Fm-3m", "property": "infrared spectrum", "method": {"name": "r²SCAN+U (U = 2.7 eV on Mo), from the harmonic vibrations at Γ and the Born charges, with those charges from Berry phases, and with the electronic permittivity in HSE06", "program": "dft", "known_error": "In our tests of r²SCAN on 200 measured infrared and Raman lines of 41 crystals, half of the frequencies were within 1.6% and nine in ten within 7%, soft ones worst, but no intensity was compared with a measurement; none of those tests was on a magnet."}, "notes": ["In our tests HSE06's electronic permittivity was 5% below the measured one in MnO, and 7 to 25% below PBEsol+U's in four oxides.", "By symmetry, the optical modes are A1g + Eg + 2T2g, seen in Raman spectra alone; 4T1u, seen in infrared spectra alone; and T1g + T2u, seen in neither.", "Only a few kinds of bond are examined in naming a mode's motion, so it may also stretch others.", "The magnetic order has less symmetry than the atoms, and the modes are averaged over its domains, so any splitting that it causes is left out.", "The lines are at their harmonic, transverse frequencies. Stability away from Γ wasn't calculated. Intensities are areas, averaged over directions and for a mole of the formula as it's written. A relative one has the largest as 100, and is null where symmetry forbids the line. Only the main shares of the kinetic energy are given.", "The values leave out spin–orbit coupling.", "The remaining notes are on the crystal's structure and ground state.", "The gap in r²SCAN+U may be too narrow, but a U on Mo or W can also open a gap in a crystal that is really a metal.", "r²SCAN+U can choose the wrong magnetic order, or give one to a crystal that really has none."], "caution": "Some of these results are doubtful; see the notes after them.", "values": {"infrared_active_lines": 4, "strongest_line_cm-1": 534, "its_intensity_km_per_mol": 5693, "total_intensity_km_per_mol": 12337, "highest_polar_longitudinal_frequency_cm-1": 700, "lines": [{"frequency_cm-1": 115, "symmetry": "T2g", "relative_intensity": null, "raman_active": true, "kinetic_energy": "Ba 100%"}, {"frequency_cm-1": 115, "symmetry": "T1g", "relative_intensity": null, "raman_active": false, "kinetic_energy": "O 100%"}, {"frequency_cm-1": 124, "symmetry": "T1u", "relative_intensity": 11, "raman_active": false, "kinetic_energy": "Ba 58%, Ta 20%"}, {"frequency_cm-1": 260, "symmetry": "T1u", "relative_intensity": 14, "raman_active": false, "kinetic_energy": "Ta 47%, Mo 46%"}, {"frequency_cm-1": 281, "symmetry": "T2u", "relative_intensity": null, "raman_active": false, "kinetic_energy": "O 100%"}, {"frequency_cm-1": 309, "symmetry": "T1u", "relative_intensity": 92, "raman_active": false, "kinetic_energy": "O 69%, Mo 27%"}, {"frequency_cm-1": 388, "symmetry": "T2g", "relative_intensity": null, "raman_active": true, "kinetic_energy": "O 100%"}, {"frequency_cm-1": 534, "symmetry": "T1u", "relative_intensity": 100, "raman_active": false, "kinetic_energy": "O 98%", "motion": "stretches Ta–O and Mo–O"}, {"frequency_cm-1": 628, "symmetry": "Eg", "relative_intensity": null, "raman_active": true, "kinetic_energy": "O 100%", "motion": "stretches Ta–O and Mo–O"}, {"frequency_cm-1": 809, "symmetry": "A1g", "relative_intensity": null, "raman_active": true, "kinetic_energy": "O 100%", "motion": "stretches Ta–O and Mo–O"}]}, "structure": {"cell": {"a": 8.233}, "sites": [["Ba", "8c", 0.25, 0.25, 0.25], ["Ta", "4a", 0, 0, 0], ["Mo", "4b", 0.5, 0.5, 0.5], ["O", "24e", 0.242, 0, 0]], "relaxed_in": "r²SCAN+U (U = 2.7 eV on Mo)", "starting_structure": "a calculated one from the Alexandria database"}, "ground_state": {"method": "r²SCAN+U", "program": "dft", "energy_above_hull_meV_per_atom": 0, "magnetic_order": "antiferromagnetic"}, "notes_on_the_results": {"notes": ["The second strongest line, at 309 cm⁻¹, is 92% as strong as the strongest, so a small error could make them change places.", "The Born charges, as means over directions and each element's atoms, are 2.83 for Ba, 7.41 for Ta, 3.60 for Mo and −2.78 for O. A line's dipole needn't follow from the mean Born charges, since their principal values run from −4.80 to −1.77 for O. A flat surface's strongest phonon polariton, at which the permittivity is −1, lies at 672 cm⁻¹.", "The remaining notes are on the crystal's structure and ground state.", "The lowest calculated mixture of competing phases rests on the fitted energy of Mo, with which that metal's compounds are usually off by 0.1 eV for each of its atoms, and seldom by over 0.3. Alloys and other metal-rich compounds of Mo are left out in r²SCAN+U, and one of them might lower the mixture."]}, "run_times": {"this_property": ["r²SCAN+U finite-difference Γ-point phonons with their ground state (20 atoms, 64 k-points, spin-polarised): 1.8 min on 16 vCPUs (AMD EPYC).", "r²SCAN+U single point with Berry-phase polarisation, 5 runs (20 atoms, 100 k-points, spin-polarised): 20 to 40 s each on 4 vCPUs (AMD EPYC), summing to 3.0 min.", "r²SCAN+U single point with Berry-phase polarisation, 8 runs (20 atoms, 100 k-points, spin-polarised): 18 to 39 s each on 16 vCPUs (AMD EPYC), summing to 3.2 min.", "HSE06 single point (20 atoms, 3×3×3 k-mesh, spin-polarised): 21 s on 16 vCPUs (AMD EPYC).", "HSE06 DFPT permittivity and Born charges with their ground state (20 atoms, 3×3×3 k-mesh, further k-points of its own for the field's response, spin-polarised): 2.7 min on 32 vCPUs (AMD EPYC).", "Together these used 3.0 vCPU-hours."]}}